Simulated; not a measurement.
{"formula": "AgAs3S5", "space_group": "C2/m", "property": "refractive index and optical absorption", "method": {"name": "r²SCAN by independent particles, moved to HSE06's gap, without excitons, local fields, phonons or spin–orbit coupling", "program": "dft", "known_error": "In our tests on 54 crystals with direct gaps over 1.2 eV, it missed the refractive index measured below the gap by 3% on average, while Abbe numbers were about a quarter too high, and absorption near the edge was often only half the measured."}, "notes": ["The onsets share the error of HSE06's gap. In our tests on 80 compounds of Cu or Ag, HSE06 missed the measured gap by 0.35 eV on average, and was usually too narrow.", "Coordinates of k are in the reciprocal axes of the conventional cell.", "The remaining notes are on the crystal's structure and ground state.", "r²SCAN puts Cu's and Ag's filled d levels too high, so such a compound's gap is typically 0.6 to 1.1 eV too narrow, and can close."], "caution": "Some of these results are doubtful; see the notes after them.", "values": {"refractive_index_at_long_wavelengths": 3.63, "electronic_permittivity": 13.2, "refractive_index_at_589_nm": 4.54, "refractive_index_at_589_nm_by_polarisation": {"at 32° from c": 3.68, "at 40° from a": 4.52, "along b": 5.27}, "birefringence_at_long_wavelengths": 0.477, "birefringence_at_589_nm": 1.597, "abbe_number": null, "onset_of_direct_absorption_at_1_per_μm_eV": 1.02, "onset_above_band_gap_eV": 0.17, "onset_of_direct_absorption_at_10_per_μm_eV": 1.99, "direct_absorption_at_589_nm_per_μm": 14, "efficiency_of_an_ideal_solar_cell_0.5_μm_thick_by_direct_absorption_percent": 24.4}, "structure": {"cell": {"a": 13.775, "b": 3.644, "c": 15.37, "beta": 98.11}, "sites": [["Ag", "2a", 0, 0, 0], ["Ag", "2d", 0, 0.5, 0.5], ["As", "4i", 0.0069, 0, 0.2891], ["As", "4i", 0.2765, 0, 0.6304], ["As", "4i", 0.2919, 0, 0.1018], ["S", "4i", 0.0804, 0, 0.8598], ["S", "4i", 0.146, 0, 0.4372], ["S", "4i", 0.3381, 0, 0.9655], ["S", "4i", 0.3661, 0, 0.7607], ["S", "4i", 0.4132, 0, 0.3464]], "relaxed_in": "r²SCAN", "starting_structure": "a guess, made by putting other elements into another crystal's structure, and relaxing or resizing it with learned potentials"}, "ground_state": {"method": "r²SCAN", "program": "dft", "energy_above_hull_meV_per_atom": 84, "magnetic_order": "none"}, "notes_on_the_results": {"notes": ["Every transition is moved up by 0.39 eV, which makes the least direct gap 0.87 eV, as in HSE06. That is also its band gap, to within 0.02 eV.", "The transition across r²SCAN's least direct gap, at a point near k = (1, 0, −0.44), is weak: its Kane energy 2|p|²/m is 0.14 eV, as a mean over polarisations. The first transition at that point whose mean Kane energy is 1 eV or more lies 0.18 eV higher.", "Some polarisation reaches 1 per μm at 0.92 eV, and at 1.38 eV all of them do, a spread of 0.46 eV. The first polarisation lies at 45° from c and the last along b, 90° apart.", "Up to 8 eV, the mean ε₂, smoothed by 0.1 eV, has a peak of 23 at 3.6 eV.", "Light of 589 nm lies above the direct gap, so the index there is the real part of a complex one, which we haven't tested and which can change fast with the wavelength. The mean index rises by 0.1126 from 656 to 486 nm, for an Abbe number of 31.5, which doesn't count, since the crystal absorbs at or near those wavelengths.", "Sunlight (AM1.5G) offers 52.3 mA/cm² above the band gap of 0.85 eV, of which a film 500 nm thick on a mirror, with no reflection at its front, absorbs 47.0. With only the radiative loss of a perfect absorber with that gap, a film's efficiency would be 24.4%."]}, "run_times": {"this_property": ["HSE06 single point with band energies (18 atoms, 40 k-points, bands at 4 k-points): 39 s on 16 vCPUs (AMD EPYC).", "HSE06 single point (18 atoms, 40 k-points): 33 s on 16 vCPUs (AMD EPYC).", "r²SCAN single point with independent-particle optics (18 atoms, 90 k-points, 45-point k-mesh for the optics, 167 bands, k·p interpolation between the k-points): 24 s on 16 vCPUs (AMD EPYC).", "r²SCAN single point with independent-particle optics (18 atoms, 90 k-points, 1 k-point for the optics, 23 empty bands): 16 s on 16 vCPUs (AMD EPYC).", "Together these used 30 vCPU-minutes."]}}